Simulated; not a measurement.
{"step": "As• + H₂ → As–H + H", "site": "a dangling bond on As, backed by one Al, one Ga and one In", "place": "1.0 Å into the In₀.₅Ga₀.₅As from interface 2, the lower As-terminated (001) face of In₀.₅Ga₀.₅As under Al₂O₃", "stack": "Al₂O₃ on As-terminated In₀.₅Ga₀.₅As(001)", "series": ["a molecule that passivates one dangling bond and frees an H atom (at H107, a dangling bond on As, backed by one Al, one Ga and one In) in a stack of Al₂O₃ on As-terminated In₀.₅Ga₀.₅As(001), by the molecule", "the step X• + H₂ → X–H + H (X is the site's own atom), at the dangling bonds in a stack of Al₂O₃ on As-terminated In₀.₅Ga₀.₅As(001)"], "model": "The clean cell has 247 atoms and is 11.8 × 11.7 Å in the plane. It repeats 20 Å of In₀.₅Ga₀.₅As and 12 Å of amorphous Al₂O₃, with no vacuum. The cell is a periodic stack of 20 Å of In₀.₅Ga₀.₅As(001), at its own r²SCAN lattice in the plane, and 12 Å of amorphous Al₂O₃, of about 3.2 g/cm³. The alloy is ordered, with In and Ga in alternate planes that are normal to the interface. The channel's two faces have 13 As–Al and 4 As–H bonds, and 4 As–As between their own atoms. The film has just enough oxygen to close every shell. The learned potentials NEP89 and PET-MAD melted the film and cooled it over about 110 ps, with restraints that kept the faces' chosen bonds, the layers and a small dipole, and kept it from crystallising. It was chosen from several such quenches for a clean gap and a weak field in the channel, in r²SCAN. r²SCAN made and undid 12 defects in it, to let it settle, and relaxed its atoms and its period. A real interface has many local structures, and this is only one model. Its faces' As was allowed to bond to the film's metal but not to O, which sets a large dipole. Seven As atoms there are threefold. In HSE06 the film's bands, and probably its defects' levels with them, lie 1.7 eV lower against the channel than on a cation-terminated (001) face, and the barrier for electrons is 1.1 eV in place of 2.8. Measured barriers are nearer the latter.", "method": "Plane-wave PAW DFT in our DFT code, with waves that fade out about a cutoff of 510 eV and end at 561, the one k-point (¼, ¼, ¼) and 0.01 eV of Gaussian smearing. A model of springs sketched routes for this step, with its possible partners and the sides from which they meet. A learned potential followed those, and proposed 2 routes. The meta-GGA r²SCAN took a single point at each one's top, and relaxed the ends of each, with all atoms free in a fixed lattice. It ran a climbing-image nudged elastic band of five inner images on 1 of them. The screened hybrid HSE06 then relaxed that route's ends and band again. The values in the double range-separated hybrid HISS and the long-range corrected hybrid LC-ωPBE are single points on HSE06's structures. The values in r²SCAN+rVV10 and the GGA RPBE are single points on r²SCAN's structures. The periodic images of each stage's fitted dipole are removed by this study's own model of layered dielectrics. Every functional's start, top and end were solved with a search for lower electronic states. This is one step at one site of one model, and another mechanism can be lower. The energies have no vibrations, tunnelling or temperature.", "known_errors": "Against 10 measured activation energies of H₂'s reaction with dangling bonds and of the H's loss, with zero-point terms, HSE06 was 0.35 eV off on average (16% of their size). That missed our marks, but beat predicting no change between like cases. The others' mean misses were: HISS 0.36 eV (17%), r²SCAN 0.39 eV (18%). At the Si and Ge of a channel, its barriers counted from H₂ in the gas were on average 0.33 eV too low (21%), and its energies to free an H atom 0.48 eV too high (18%). Some of the measured barriers count from H₂ dissolved in the oxide, which could move that first error by 0.1 eV (6%) either way. Those are all in Si, SiGe, SiC or SiO₂, and no other material's, passivant's or step's energy was checked. In 162 cases drawn at random, a wider search from another seed found a top over 0.1 eV lower in r²SCAN for 11, by up to 1.05 eV (65% of its barrier). In 124 cases, VASP's r²SCAN barrier on the same structures differed by 0.01 eV on average (0.9%). A site alone was relaxed once from the clean stack's structure, with no search for lower forms. ", "notes": ["In HSE06 and r²SCAN the H that is given off ends bonded to In15, and not as a free atom.", "In r²SCAN the end lies under 0.03 eV below the top, and so is hardly a minimum.", "In RPBE the top's final energy lies 0.04 eV under an end's, which stands for it."], "conventions": "The reaction energy is the end's less the start's. Each is this route's own local minimum, with the reactants or the products side by side, and their lowest form can lie well under it. Atoms keep their numbers in the clean stack, but for added ones and the site's own H, which follow those, and z runs across the layers. Each near atom is given in one periodic image, so a bond may cross the cell's edge. An IAO charge is an atom's charge in our DFT code's intrinsic atomic orbitals.", "bonds_in_HSE06": {"broken": ["In15–As20", "H248–H249"], "formed": ["As2–H248", "In15–H249"]}, "reverse_barrier_eV": {"HSE06": 0.12, "HISS": 0.25, "LC-ωPBE": 0.56, "r²SCAN": 0.02, "r²SCAN+rVV10": 0.02, "RPBE": 0.0}, "agreement_of_the_functionals": {"spread_of_the_barrier": "0.32 eV, or 36% of HSE06's barrier", "all_give_the_reaction_energy_one_sign": true}, "paths": {"HSE06": {"distance_along_it_angstrom": [0.0, 1.56, 2.64, 3.76, 5.33, 6.87, 7.95], "uncorrected_energy_eV": [0.0, 0.14, 0.14, 0.14, 0.24, 0.89, 0.77], "lengths_angstrom": {"As2–H248": [2.82, 2.87, 3.6, 2.82, 2.71, 1.75, 1.52], "In15–As20": [2.73, 2.7, 2.7, 2.7, 2.77, 3.08, 3.28], "In15–H249": [2.73, 2.74, 3.04, 2.73, 2.73, 1.92, 1.77], "H248–H249": [0.76, 0.76, 0.76, 0.76, 0.76, 1.03, 1.99]}}, "r²SCAN": {"distance_along_it_angstrom": [0.0, 1.01, 2.08, 3.26, 4.34, 5.45, 6.37], "uncorrected_energy_eV": [0.0, 0.04, 0.11, 0.16, 0.3, 0.77, 0.75], "lengths_angstrom": {"As2–H248": [2.82, 2.72, 2.8, 2.72, 2.62, 1.64, 1.53], "In15–As20": [2.74, 2.73, 2.75, 2.73, 2.93, 3.06, 3.26], "In15–H249": [2.72, 2.76, 3.02, 2.85, 2.49, 1.85, 1.77], "H248–H249": [0.75, 0.75, 0.75, 0.75, 0.76, 1.2, 1.92]}}}, "hydrogen's_vibrations_in_r²SCAN": {"moving_atoms_with_all_others_held": ["H248", "H249"], "harmonic_modes_per_cm": {"start": [220, 286, 353, 479, 555, 4127], "top": [163, 530, 674, 849, 932, 1527], "end": [323, 560, 598, 639, 1573, 2057]}, "note": "The top's unstable mode needs atoms that are held here, so it isn't among these, and the top's zero-point term keeps a mode too many.", "zero_point_energy_to_add_eV": {"barrier": {"H": -0.083, "D": -0.059}, "reverse_barrier": {"H": -0.067, "D": -0.047}, "reaction_energy": {"H": -0.017, "D": -0.012}}}, "electrons_in_HSE06": {"gap of In₀.₅Ga₀.₅As, eV": 0.52, "start": {"iao_charges": {"H248": 0.02, "H249": 0.0, "As2": -0.24}, "hirshfeld_spins": {"As1": 0.43, "As2": 0.19}, "localised orbitals over the valence edge of In₀.₅Ga₀.₅As": [{"eV": 0.02, "spin": "up", "filling": 1.0, "largest_shares": {"As1": 0.29, "As2": 0.2}}]}, "top": {"iao_charges": {"H248": 0.06, "H249": -0.14, "As2": -0.23}, "hirshfeld_spins": {"As20": 0.35, "As4": 0.21}, "localised orbitals over the valence edge of In₀.₅Ga₀.₅As": [{"eV": 0.57, "spin": "down", "filling": 0.0, "largest_shares": {"As20": 0.28, "As4": 0.17, "In31": 0.06, "Al218": 0.04}}]}, "end": {"iao_charges": {"H248": 0.03, "H249": -0.18, "As2": -0.12}, "hirshfeld_spins": {"As20": 0.51, "As4": 0.09}, "localised orbitals over the valence edge of In₀.₅Ga₀.₅As": [{"eV": 0.85, "spin": "down", "filling": 0.0, "largest_shares": {"As20": 0.39, "As4": 0.07}}]}}, "ends_in_HSE06": {"start": [{"atom": "H248", "bonds_angstrom": {"H249": 0.756}}, {"atom": "H249", "bonds_angstrom": {"H248": 0.756}}, {"atom": "As2", "bonds_angstrom": {"Ga12": 2.507, "Al188": 2.639, "In13": 2.725}, "bond_angles_degrees": [94.7, 110.3, 121.8]}], "end": [{"atom": "H248", "bonds_angstrom": {"As2": 1.522}}, {"atom": "H249", "bonds_angstrom": {"In15": 1.77}}, {"atom": "As2", "bonds_angstrom": {"H248": 1.522, "Ga12": 2.495, "Al188": 2.561, "In13": 2.774}, "bond_angles_degrees": [86.0, 88.7, 93.9, 105.4, 123.8, 130.8]}]}, "near_atoms_in_HSE06_angstrom": {"start": {"H249": [-0.2, 0.22, -1.38], "H248": [-0.72, -0.27, -1.12], "In15": [0.09, 2.04, 0.63], "As2": [-2.11, -2.71, -0.95], "As20": [-1.53, 0.41, 2.1], "As7": [2.41, 1.06, -0.68], "As4": [-2.21, 2.75, -0.3], "As21": [1.65, -2.29, 2.1], "Ga16": [3.28, -0.75, 0.9], "Ga12": [-3.04, -1.16, 0.79], "O175": [0.17, -2.12, -2.95], "In31": [0.01, -0.98, 3.69], "In13": [-0.1, -3.65, 0.63], "Al188": [-1.62, -1.39, -3.18], "O176": [1.36, 0.33, -3.78], "O163": [-1.4, 0.26, -3.94], "As23": [1.56, 3.47, 2.28], "Al152": [-0.04, 1.35, -4.17], "Al142": [1.51, -1.41, -3.84], "O160": [-0.54, 2.9, -3.45], "Al115": [0.34, -3.88, -2.47], "O231": [-3.57, -0.93, -3.54], "As3": [-5.04, -0.24, -0.49], "O127": [-0.83, -4.92, -3.34], "O177": [-3.44, -4.13, -3.73], "As1": [-4.0, -5.19, -0.61]}, "top, those over 0.1 Å from the start": {"H249": [0.0, 0.0, 0.0], "H248": [-0.56, -0.77, -0.38], "In15": [0.26, 1.86, 0.38], "As2": [-1.68, -2.06, -0.78], "As20": [-1.86, 0.54, 2.18], "As7": [2.63, 1.15, -0.78], "As4": [-2.12, 2.7, -0.18], "Ga12": [-3.24, -1.1, 0.87], "In31": [-0.08, -0.86, 3.6], "As23": [1.49, 3.38, 2.19], "Al115": [0.46, -3.92, -2.51], "O177": [-3.35, -4.16, -3.59], "As1": [-4.79, -6.03, -0.69]}, "end, those over 0.1 Å from the start": {"H249": [0.32, 0.15, 0.88], "H248": [-0.6, -0.98, -0.47], "In15": [0.29, 1.86, 0.44], "As2": [-1.65, -2.04, -0.76], "As20": [-1.98, 0.43, 2.33], "As7": [2.62, 1.16, -0.82], "As4": [-2.13, 2.57, -0.19], "Ga12": [-3.29, -1.11, 0.88], "In31": [-0.09, -0.9, 3.62], "In13": [-0.04, -3.76, 0.71], "As23": [1.5, 3.42, 2.19], "Al115": [0.48, -3.91, -2.52], "As3": [-5.17, -0.27, -0.52], "O177": [-3.33, -4.14, -3.58], "As1": [-4.77, -6.04, -0.7]}}, "run_times": ["r²SCAN relaxation in our DFT code (247 atoms): 162 s on 16 vCPUs (AMD EPYC).", "r²SCAN single point with a search for lower states in our DFT code, 5 runs (246 to 248 atoms): 108 to 273 s each on 32 vCPUs (AMD EPYC).", "sketches of the reaction's routes from a model of springs: 2 s on 2 vCPUs (AMD EPYC).", "searches for saddles and their ends with a learned potential, and not DFT (248 atoms): 72 s on one shared H100.", "r²SCAN single point in our DFT code, 2 runs (248 atoms): 128 to 139 s each on 16 vCPUs (AMD EPYC).", "r²SCAN relaxation of a reaction's end in our DFT code, 5 runs (246 to 248 atoms): 368 to 596 s each on 16 vCPUs (AMD EPYC).", "r²SCAN elastic band in our DFT code (248 atoms): 2,139 s on 32 vCPUs (AMD EPYC).", "HSE06 relaxation in our DFT code (247 atoms): 280 s on 32 vCPUs (AMD EPYC).", "HSE06 single point with a search for lower states in our DFT code, 5 runs (246 to 248 atoms): 54 to 66 s each on one H200.", "HSE06 relaxation of a reaction's end in our DFT code, 2 runs (248 atoms): 638 to 684 s each on 32 vCPUs (AMD EPYC).", "HSE06 elastic band in our DFT code (248 atoms): 594 s on one H100.", "HSE06 relaxation of a reaction's end in our DFT code (246 atoms): 78 s on one H200.", "HISS single point with a search for lower states in our DFT code, 5 runs (246 to 248 atoms): 67 to 89 s each on one H200.", "RPBE single point with a search for lower states in our DFT code, 5 runs (246 to 248 atoms): 78 to 167 s each on 32 vCPUs (AMD EPYC).", "r²SCAN+rVV10 single point with a search for lower states in our DFT code, 5 runs (246 to 248 atoms): 88 to 185 s each on 32 vCPUs (AMD EPYC).", "LC-ωPBE single point with a search for lower states in our DFT code (248 atoms): 167 s on one H100.", "LC-ωPBE single point with a search for lower states in our DFT code, 4 runs (246 to 248 atoms): 117 to 198 s each on one H200.", "r²SCAN displacements of hydrogen in our DFT code, 3 runs (248 atoms): 796 to 958 s each on 16 vCPUs (AMD EPYC)."]}